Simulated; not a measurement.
{"material": "C2/m TiO(20-1) on Cmcm NbB(010)", "family": "joints between two conductors", "design": {"substrate": "NbB", "film": "TiO", "fit": 1}, "method": "One abrupt interface between two stoichiometric slabs in vacuum, at 0 K, with the film strained to the substrate. Indices are on the axes of each space group's standard setting. Each crystal was relaxed beforehand in r²SCAN+rVV10 in VASP. The learned potential PET-MAD ranked its faces and endings, and with D3 chose the arrangement, and but for magnetic metals and some other magnets set the film's thinning and inner displacements and each slab's far face, which DFT holds as they are. r²SCAN+rVV10 in our DFT code (PAW, 480 eV, dipole correction) relaxed up to 6 Å on each side of the interface, and the same atoms of each slab alone, for up to three pairs of endings. The values are those of the pair with the highest work of separation less the cost of its two cuts, which is the potential's less what the bare slabs gain in DFT.", "check_against_measurements": {"summary": "The works were compared with published values for 30 pairs. The 6 pairs of solid elements, whose values rest on estimated surface energies, were 0.27 J/m² off (root mean square), but the 24 of a metal on a carbide, nitride or boride, mostly measured as liquid drops and then raised by 28% (the median by which the solid metals' calculated surface energies exceed their liquids' measured surface tensions), were 1.3 J/m² too high on average, and their differences hardly beat predicting none (1.15 against 1.26 J/m²). The work functions of 41 faces, nearly all of elements, were 0.31 eV off, and 0.11 eV too low on average. Works between other compounds, and the distance, are unchecked. About a fifth of the library was added after this comparison: most of its magnets, ordered alloys and semimetals, every crystal of over 24 atoms, and those with Pr, Nd or a noble gas.", "properties": {"work of separation": {"bar": "missed, with an error in a change of 1.18 J/m², against a bar of 0.45 and 1.44 for predicting no change", "least_change_taken_as_resolved": "1.45 J/m²"}, "contact potential": {"bar": "missed, with an error in a change of 0.41 eV, against a bar of 0.30 and 0.82 for predicting no change", "least_change_taken_as_resolved": "0.45 eV"}}}, "warnings": ["Nothing tests how far the two crystals would react in time, or whether this interface could be grown. Other faces, endings or oxygen contents can give very different values."], "substrate": {"formula": "NbB", "space_group": "Cmcm", "lattice_lengths_A": [3.292, 8.725, 3.164], "face": "(010)", "cells_in_the_ending": 1, "outer_planes_before_relaxing": "Nb, B at 0.8 Å, B at 1.8 Å, Nb at 2.5 Å", "on_the_relaxed_bare_face": "each element's outermost atom lies at a depth of 0.0 Å for Nb and 0.8 Å for B", "bare_work_function_eV": 4.13}, "film": {"formula": "TiO", "space_group": "C2/m", "lattice_lengths_A": [9.291, 4.128, 5.825], "face": "(20-1)", "cells_in_the_ending": 1, "outer_planes_before_relaxing": "TiO₃, Ti at 0.3 Å, Ti₃O₂ at 2.2 Å", "on_the_relaxed_bare_face": "each element's outermost atom lies at a depth of 0.0 Å for O and 0.1 Å for Ti", "note": "The lattice lengths are the unstrained crystal's, and the bare levels the strained film's.", "bare_work_function_eV": 2.66}, "fit": "3 cells of TiO(20-1) on 8 of NbB(010), with [1-32] along [101], in 83.3 Å² and 186 atoms; the film is strained by +5.0% and +2.2% in the plane and −1.9% along its normal", "values": {"work_of_separation_J_per_m2": 3.1, "shortest_distance_across_A": 2.13, "contact_potential_eV": -1.47}, "standard_errors": {"work_of_separation_J_per_m2": 0.03, "contact_potential_eV": 0.03, "shortest_distance_across_A": 0.07}, "definitions": {"work_of_separation_J_per_m2": "The energy to part the interface into two relaxed slabs, with the film still strained.", "shortest_distance_across_A": "The shortest distance between an atom of the substrate and one of the film.", "contact_potential_eV": "The film's work function less the substrate's, on the bare faces that join.", "standard_errors": "Rough allowances for tied endings, a field in a slab, charge in r²SCAN's bands or a semimetal's gap on the k-mesh. They aren't statistical, and leave out the method's own error."}, "search": ["the learned potential PET-MAD, with D3's dispersion, relaxed 32 placings of 2 pairs of endings, and has a work of separation of 3.07 J/m² for this one", "NbB ends, before relaxing and in one cell of its face, in Nb, B at 0.8 Å, B at 1.8 Å, Nb at 2.5 Å", "TiO ends, before relaxing and in one cell of its face, in TiO₃, Ti at 0.3 Å, Ti₃O₂ at 2.2 Å"], "other_endings": ["in the same DFT with TiO ending in Ti₃O₂, TiO₃ at 2.1 Å, Ti at 2.3 Å, which ranks 0.09 J/m² behind: contact potential −1.41 eV and work of separation 3.04 J/m², with a bare work function of 2.71 eV for TiO and O–Nb nearest across (its joined cell's furthest atom, of Ti, moved 0.71 Å)", "another pair of endings ties with the first, in this ranking or in the potential's alone, so its values could have come first"], "bonding": "shortest distance across 2.13 Å (O–Nb, the film's atom first); contacts within 1.17 times their covalent radii and 0.7 Å of both atoms' shortest: O–Nb 14.4 per nm² at 2.13–2.42 Å, Ti–B 7.2 per nm² at 2.44–2.80 Å, Ti–Nb 15.6 per nm² at 2.63–3.01 Å", "structure": {"cell_A": [[6.328, 6.584, 0.0], [-6.328, 6.584, 0.0], [0.0, 0.0, 38.4]], "symbols": "Nb B B Nb Nb B B Nb Nb B B Nb Nb B B Nb Nb B B Nb Nb B B Nb Nb B B Nb Nb B B Nb Nb B B Nb Nb B B Nb Nb B B Nb Nb B B Nb Nb B B Nb Nb B B Nb Nb B B Nb Nb B B Nb Nb B B Nb Nb B B Nb Nb B B Nb Nb B B Nb Nb B B Nb Nb B B Nb Nb B B Nb Nb B B Nb O Ti Ti Ti O Ti O O O Ti O Ti Ti Ti O Ti O O O Ti O Ti Ti Ti O Ti O O O Ti O Ti Ti Ti O Ti O O O Ti O Ti Ti Ti O Ti O O O Ti O Ti Ti Ti O Ti O O O Ti O Ti Ti Ti O Ti O O O Ti O Ti Ti Ti O Ti O O O Ti O Ti Ti Ti O Ti O O O Ti", "substrate_atoms": 96, "positions_from_the_learned_potential_A": [[-2.38, 3.29, 7.45], [-0.79, 4.93, 8.19], [-2.37, 4.94, 9.18], [-0.79, 3.29, 9.94], [-2.37, 4.94, 11.75], [-0.79, 6.58, 12.51], [-2.37, 3.29, 13.53], [-0.79, 4.94, 14.29], [-2.36, 3.32, 16.1], [-0.78, 4.95, 16.91], [-2.39, 4.94, 17.89], [-0.8, 6.52, 18.77], [-2.38, 6.58, 7.45], [-0.79, 8.23, 8.19], [-2.37, 8.23, 9.18], [-0.79, 6.58, 9.94], [-2.37, 8.23, 11.75], [-0.79, 9.88, 12.51], [-2.37, 6.58, 13.53], [-0.79, 8.23, 14.29], [-2.37, 6.59, 16.15], [-0.78, 8.2, 16.88], [-2.35, 8.22, 17.89], [-0.77, 9.86, 18.54], [-5.54, 6.58, 7.45], [-3.96, 8.23, 8.19], [0.79, 1.64, 9.18], [-3.95, 6.58, 9.94], [0.79, 1.65, 11.75], [2.37, 3.29, 12.51], [-5.54, 6.58, 13.53], [-3.95, 8.23, 14.29], [-5.53, 6.59, 16.11], [-3.97, 8.22, 16.92], [0.75, 1.65, 17.85], [2.39, 3.25, 18.71], [0.79, 3.29, 7.45], [2.37, 4.93, 8.19], [0.79, 4.94, 9.18], [2.37, 3.29, 9.94], [0.79, 4.94, 11.75], [2.37, 6.58, 12.51], [0.79, 3.29, 13.53], [2.37, 4.94, 14.28], [0.79, 3.29, 16.12], [2.38, 4.93, 16.85], [0.84, 4.93, 17.86], [2.41, 6.6, 18.59], [0.79, 6.58, 7.45], [2.37, 8.23, 8.19], [0.79, 8.23, 9.18], [2.37, 6.58, 9.94], [0.79, 8.23, 11.75], [2.37, 9.88, 12.51], [0.79, 6.58, 13.53], [2.37, 8.23, 14.28], [0.79, 6.58, 16.11], [2.38, 8.23, 16.84], [0.79, 8.19, 17.9], [2.36, 9.91, 18.56], [0.79, 9.88, 7.45], [-3.96, 4.93, 8.19], [0.79, 11.52, 9.18], [2.37, 9.87, 9.94], [0.79, 11.52, 11.75], [-3.96, 6.58, 12.51], [0.79, 9.88, 13.53], [-3.95, 4.94, 14.28], [0.79, 9.88, 16.11], [-3.96, 4.97, 16.88], [0.79, 11.56, 17.9], [-3.93, 6.63, 18.77], [-2.38, 9.88, 7.45], [-0.79, 11.52, 8.19], [3.95, 4.94, 9.18], [-0.79, 9.87, 9.94], [3.96, 4.94, 11.75], [5.54, 6.58, 12.51], [-2.37, 9.88, 13.53], [-0.79, 11.52, 14.28], [-2.39, 9.85, 16.11], [-0.79, 11.53, 16.83], [3.95, 4.94, 17.79], [5.52, 6.57, 18.6], [3.95, 6.58, 7.45], [-0.79, 1.64, 8.19], [3.95, 8.23, 9.18], [5.54, 6.58, 9.94], [3.96, 8.23, 11.75], [-0.79, 3.29, 12.51], [3.96, 6.58, 13.53], [-0.78, 1.65, 14.28], [3.96, 6.59, 16.06], [-0.8, 1.65, 16.86], [3.96, 8.23, 17.78], [-0.83, 3.32, 18.68], [1.87, 9.01, 30.95], [1.86, 6.88, 30.59], [1.86, 11.07, 30.64], [-0.24, 8.95, 30.53], [-0.24, 6.75, 30.89], [-0.24, 11.1, 28.81], [1.88, 6.71, 28.65], [-0.24, 8.98, 28.63], [-4.46, 4.66, 28.66], [-0.23, 6.83, 28.68], [-0.23, 11.13, 26.7], [-0.23, 8.95, 26.66], [1.87, 6.76, 26.64], [1.88, 11.18, 26.62], [1.88, 9.0, 26.54], [-0.25, 6.69, 24.77], [-0.25, 8.86, 24.64], [1.88, 11.13, 24.63], [1.87, 6.85, 24.64], [1.89, 9.01, 24.49], [-0.28, 6.7, 22.73], [1.92, 10.96, 22.64], [-0.34, 8.92, 22.63], [1.85, 6.78, 22.64], [-0.2, 11.14, 22.52], [1.1, 8.39, 20.37], [2.14, 10.11, 20.71], [2.19, 6.78, 20.69], [-0.53, 9.55, 20.64], [1.4, 4.9, 20.56], [-0.24, 2.42, 30.95], [-0.25, 0.29, 30.59], [-0.25, 4.49, 30.64], [3.98, 8.95, 30.53], [3.97, 6.75, 30.89], [-2.35, 4.52, 28.81], [6.1, 6.71, 28.65], [3.98, 8.98, 28.63], [-0.24, 4.66, 28.66], [3.99, 6.83, 28.68], [-2.34, 4.54, 26.7], [3.99, 8.95, 26.66], [6.09, 6.76, 26.64], [-0.23, 4.6, 26.62], [-0.23, 2.41, 26.54], [3.99, 6.69, 24.77], [4.01, 8.85, 24.6], [-0.26, 4.56, 24.63], [-0.21, 0.25, 24.64], [-0.2, 2.45, 24.46], [4.01, 6.72, 22.69], [-0.3, 4.57, 22.64], [-2.19, 2.28, 22.54], [6.16, 6.63, 22.65], [-2.36, 4.52, 22.55], [0.19, 1.8, 20.57], [-0.48, 4.97, 20.49], [5.86, 6.51, 20.67], [-1.57, 2.7, 20.71], [0.48, 11.37, 20.41], [-2.35, 9.01, 30.95], [-2.36, 6.88, 30.59], [3.97, 4.49, 30.64], [1.87, 2.37, 30.53], [-4.46, 6.75, 30.89], [1.87, 4.52, 28.81], [-2.34, 6.71, 28.65], [1.87, 2.39, 28.63], [3.98, 4.66, 28.66], [-4.45, 6.83, 28.68], [1.88, 4.54, 26.7], [1.88, 2.36, 26.66], [-2.35, 6.76, 26.64], [3.99, 4.6, 26.62], [-2.34, 9.0, 26.54], [-4.44, 6.68, 24.76], [1.87, 2.29, 24.51], [3.99, 4.58, 24.61], [-2.36, 6.85, 24.63], [-2.39, 9.06, 24.47], [-4.42, 6.62, 22.72], [3.97, 4.57, 22.62], [2.02, 2.59, 22.36], [-2.38, 6.71, 22.6], [1.77, 4.71, 22.65], [-2.25, 8.54, 20.48], [3.17, 3.77, 20.91], [-2.37, 6.59, 20.49], [-4.25, 8.24, 20.38], [-2.49, 4.64, 20.47]], "relaxed_positions_A": [[-2.38, 3.29, 7.45], [-0.79, 4.93, 8.19], [-2.37, 4.94, 9.18], [-0.79, 3.29, 9.94], [-2.37, 4.94, 11.75], [-0.79, 6.58, 12.51], [-2.37, 3.29, 13.53], [-0.79, 4.94, 14.29], [-2.36, 3.31, 16.12], [-0.77, 4.95, 16.93], [-2.39, 4.94, 17.9], [-0.78, 6.55, 18.79], [-2.38, 6.58, 7.45], [-0.79, 8.23, 8.19], [-2.37, 8.23, 9.18], [-0.79, 6.58, 9.94], [-2.37, 8.23, 11.75], [-0.79, 9.88, 12.51], [-2.37, 6.58, 13.53], [-0.8, 8.23, 14.29], [-2.38, 6.58, 16.17], [-0.78, 8.21, 16.88], [-2.36, 8.23, 17.91], [-0.77, 9.86, 18.58], [-5.54, 6.58, 7.45], [-3.96, 8.23, 8.19], [0.79, 1.64, 9.18], [-3.95, 6.58, 9.94], [0.79, 1.65, 11.75], [2.37, 3.29, 12.51], [-5.54, 6.58, 13.53], [-3.95, 8.23, 14.29], [-5.54, 6.59, 16.12], [-3.97, 8.22, 16.95], [0.77, 1.64, 17.9], [2.39, 3.28, 18.73], [0.79, 3.29, 7.45], [2.37, 4.93, 8.19], [0.79, 4.94, 9.18], [2.37, 3.29, 9.94], [0.79, 4.94, 11.75], [2.37, 6.58, 12.51], [0.79, 3.29, 13.53], [2.37, 4.94, 14.28], [0.79, 3.29, 16.14], [2.39, 4.94, 16.88], [0.82, 4.94, 17.88], [2.38, 6.61, 18.61], [0.79, 6.58, 7.45], [2.37, 8.23, 8.19], [0.79, 8.23, 9.18], [2.37, 6.58, 9.94], [0.79, 8.23, 11.75], [2.37, 9.88, 12.51], [0.79, 6.58, 13.53], [2.37, 8.23, 14.28], [0.8, 6.58, 16.12], [2.39, 8.23, 16.84], [0.79, 8.21, 17.91], [2.35, 9.91, 18.59], [0.79, 9.88, 7.45], [-3.96, 4.93, 8.19], [0.79, 11.52, 9.18], [2.37, 9.87, 9.94], [0.79, 11.52, 11.75], [-3.96, 6.58, 12.51], [0.79, 9.88, 13.53], [-3.95, 4.94, 14.29], [0.79, 9.88, 16.1], [-3.97, 4.96, 16.89], [0.79, 11.55, 17.9], [-3.97, 6.59, 18.79], [-2.38, 9.88, 7.45], [-0.79, 11.52, 8.19], [3.95, 4.94, 9.18], [-0.79, 9.87, 9.94], [3.96, 4.94, 11.75], [5.54, 6.58, 12.51], [-2.37, 9.88, 13.53], [-0.79, 11.52, 14.28], [-2.39, 9.86, 16.12], [-0.8, 11.53, 16.84], [3.96, 4.94, 17.83], [5.54, 6.56, 18.63], [3.95, 6.58, 7.45], [-0.79, 1.64, 8.19], [3.95, 8.23, 9.18], [5.54, 6.58, 9.94], [3.96, 8.23, 11.75], [-0.79, 3.29, 12.51], [3.96, 6.58, 13.53], [-0.79, 1.65, 14.28], [3.96, 6.59, 16.08], [-0.8, 1.65, 16.89], [3.96, 8.23, 17.83], [-0.82, 3.33, 18.73], [1.87, 8.93, 30.95], [1.86, 6.8, 30.6], [1.86, 11.0, 30.65], [-0.24, 8.88, 30.53], [-0.24, 6.68, 30.89], [-0.24, 11.03, 28.82], [1.88, 6.63, 28.65], [-0.24, 8.9, 28.64], [-4.46, 4.58, 28.66], [-0.23, 6.76, 28.68], [-0.23, 11.05, 26.71], [-0.23, 8.87, 26.66], [1.87, 6.68, 26.65], [1.88, 11.11, 26.62], [1.88, 8.92, 26.55], [-0.25, 6.61, 24.8], [-0.26, 8.8, 24.67], [1.88, 11.1, 24.66], [1.87, 6.86, 24.67], [1.88, 9.01, 24.47], [-0.29, 6.67, 22.72], [1.92, 10.9, 22.69], [-0.37, 8.92, 22.66], [1.85, 6.85, 22.67], [-0.18, 11.11, 22.54], [1.03, 8.36, 20.34], [2.1, 10.1, 20.76], [2.15, 6.8, 20.73], [-0.57, 9.56, 20.69], [1.4, 4.89, 20.56], [-0.24, 2.35, 30.95], [-0.25, 0.22, 30.6], [-0.24, 4.42, 30.65], [3.98, 8.88, 30.53], [3.98, 6.68, 30.89], [-2.35, 4.44, 28.82], [6.1, 6.63, 28.65], [3.98, 8.9, 28.64], [-0.24, 4.58, 28.66], [3.99, 6.76, 28.68], [-2.34, 4.47, 26.71], [3.99, 8.87, 26.66], [6.09, 6.68, 26.65], [-0.23, 4.52, 26.62], [-0.23, 2.34, 26.55], [3.99, 6.62, 24.84], [4.01, 8.78, 24.63], [-0.27, 4.52, 24.61], [-0.21, 0.24, 24.65], [-0.19, 2.47, 24.41], [4.0, 6.72, 22.75], [-0.29, 4.47, 22.58], [-2.22, 2.26, 22.6], [6.13, 6.58, 22.68], [-2.38, 4.51, 22.56], [0.2, 1.81, 20.63], [-0.5, 4.98, 20.47], [5.82, 6.5, 20.73], [-1.55, 2.72, 20.8], [0.49, 11.38, 20.39], [-2.35, 8.93, 30.95], [-2.36, 6.8, 30.6], [3.97, 4.42, 30.65], [1.87, 2.29, 30.53], [-4.46, 6.68, 30.89], [1.87, 4.44, 28.82], [-2.34, 6.63, 28.65], [1.87, 2.32, 28.64], [3.98, 4.58, 28.66], [-4.45, 6.76, 28.68], [1.88, 4.47, 26.71], [1.88, 2.29, 26.66], [-2.35, 6.68, 26.65], [3.99, 4.52, 26.62], [-2.34, 8.92, 26.55], [-4.44, 6.59, 24.79], [1.88, 2.2, 24.51], [3.99, 4.55, 24.61], [-2.36, 6.83, 24.64], [-2.38, 9.06, 24.43], [-4.42, 6.51, 22.74], [3.96, 4.57, 22.63], [2.0, 2.67, 22.44], [-2.35, 6.75, 22.63], [1.78, 4.78, 22.68], [-2.28, 8.54, 20.49], [3.15, 3.81, 20.92], [-2.41, 6.58, 20.45], [-4.25, 8.26, 20.51], [-2.49, 4.61, 20.47]], "largest_force_eV_per_A": 0.077}, "run_times": ["structure search with the learned potential PET-MAD and D3 (186 atoms): 377 s on 16 vCPUs (AMD EPYC).", "r²SCAN+rVV10 relaxation of a slab in our DFT code, 5 runs (90 to 186 atoms): 89 to 536 s each on 16 vCPUs (Intel Xeon).", "r²SCAN+rVV10 single point of a slab in our DFT code, 5 runs (90 to 186 atoms): 32 to 451 s each on 16 vCPUs (AMD EPYC, Intel Xeon)."]}